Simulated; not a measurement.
{"formula": "CaAg2O4", "space_group": "I4_1/a", "property": "point defect", "of": {"defect": "C on O's site"}, "method": {"name": "r²SCAN supercell at one k-point, searched from several starting structures in PBEsol, corrected for its size, and set against HSE06's band edges", "program": "VASP 6.6.1, with our DFT code for the band edges and the permittivity, and pydefect 0.10.1 for the correction", "known_error": "Twenty-four acceptors' levels were 0.26 eV from measured ones on average, and mostly too deep; formation energies were 0.5 eV off for Schottky and Frenkel pairs, nearly all in halides, and a like calculation of neutral oxygen vacancies was 0.8 eV off."}, "notes": ["Charges from +2 to −2 were calculated, in a supercell of 70 atoms whose images lie 10.1 Å apart. There, at one mean-value k-point, away from Γ, VASP relaxed 18 defect structures with PBEsol, and then, with r²SCAN, the best at each charge that the defect held. A relaxation stops, often at its first step in the second functional, once it is predicted to gain under 4 meV more in the first or 8 meV in the second, and that gain is counted. One that runs out of steps may have up to 50 meV left. The size correction (after Kumagai and Oba) uses a static permittivity of 10.5 to 13.5 by axis.", "The remaining notes are on the crystal's structure and ground state.", "In our tests on oxides and fluorides of Cu or Ag that is beyond divalent, the gap in r²SCAN was typically 45 to 65% narrower than HSE06's, which may itself be too wide."], "caution": "Some of these results are doubtful; see the notes after them.", "values": {"host_band_gap_eV": 2.48, "stable_charges": null, "transition_levels": [{"charges": "+1/0", "above_valence_band_eV": null, "below_conduction_band_eV": null}], "formation_energy_with_fermi_level_at_valence_band_top_eV": {"+1": null, "0": 7.68}, "formation_energy_with_fermi_level_in_mid_gap_eV": null, "growth_for_these_energies": {"chemical_potentials_from_elements_at_0_K_eV": {"C": -4.86, "O": -0.4}, "in_equilibrium_with": ["solid CaAgO₂ (structure by analogy)", "solid Ag₃O from the Materials Project", "solid CaCO₃ from the Materials Project"]}, "unpaired_electrons": {"+1": 1, "0": 0}}, "structure": {"origin_choice": 2, "cell": {"a": 5.939, "c": 10.056}, "sites": [["Ag", "8c", 0, 0, 0], ["Ca", "4b", 0, 0.25, 0.625], ["O", "16f", 0.1488, 0.0456, 0.8233]], "relaxed_in": "r²SCAN", "starting_structure": "a calculated one from the Materials Project"}, "ground_state": {"method": "r²SCAN", "program": "our DFT code", "energy_above_hull_meV_per_atom": 0, "magnetic_order": "none"}, "notes_on_the_results": {"notes": ["Aligned by the mean electrostatic potential, HSE06's valence-band top lies 0.92 eV below r²SCAN's, and its conduction-band bottom 0.26 eV above r²SCAN's, whose gap is 1.30 eV with the supercell's settings. Unless it is said below, a deep level stays put while those edges move, so its depth changes by that edge's shift.", "It isn't known whether the defect can turn negative.", "At a charge of 0, it has 1 O at 1.18 Å and 2 Ag at 2.00 Å, where O had 2 Ag at 2.00 Å and 2 Ca at 2.47 to 2.50 Å (of which 2 Ca are now 2.95 to 3.11 Å away), and lies 0.4 Å off the site, and one O atom has moved 2.8 Å towards the defect's site. At a charge of +1, with one unpaired electron and 57% of the atoms' spin on one O and one Ag, it has 1 O at 1.19 Å and 2 Ag at 1.98 Å, where O had 2 Ag at 2.00 Å and 2 Ca at 2.47 to 2.50 Å (of which 2 Ca are now 2.98 to 3.22 Å away), and lies 0.5 Å off the site, and one O atom has moved 2.5 Å towards the defect's site.", "By these energies the crystal can't form from O₂ at 1000 K and 1 bar (−1.10 eV for O), so the growth that needs the least of that gas is taken, whether or not it is the best.", "The following capture's numbers are only for information, and aren't settled, since the energy of one of its two charges isn't. At a charge of 0 the defect can capture a hole from the valence-band top, which frees 1.52 eV. The atoms then move, by 2.9 amu^½ Å in mass-weighted distance, and give 0.22 eV to phonons, so the emission peaks at 1.30 eV. Of that relaxation, 0.06 eV is the correction for the cell's size, mostly for the ions' polarisation beyond it. The motion and its forces are only those within the cell. By the forces that set off that motion, the phonons' mean energy is 36 meV. That makes the band 0.21 eV wide at half its height in the cold, and 0.27 eV at 300 K. The classical barrier to capture and the Huang–Rhys factor are too sensitive to the small forces that were left on the initial structure to be given. Any error in HSE06's gap passes into these energies. Stiff modes rule the phonons' mean energy, so a Huang–Rhys factor made from it would be a lower bound. In our tests in GaN, this method's emission peaks were 0.15 to 0.9 eV too low.", "This method gives each carrier all of its band edge's move from r²SCAN to HSE06, or none of it, though a carrier may really take a part. Carriers that several atoms near the defect share are given none, which may leave the calculated state too low at a charge of +1. Carriers in a wide orbital are given all of it, which raises the calculated state by 1.8 eV at a charge of +2 and 0.5 eV at −1, and may be too much. So the energy at a charge of +2, +1 or −1 turns on that, and isn't settled. That leaves the list of stable charges, the formation energy in mid-gap and the level (+1/0) unsettled.", "These numbers aren't settled, and are only for information. The charges that came out stable are +1 and 0. With the Fermi level at the valence-band top, the formation energy came out at 6.95 eV at a charge of +2, 6.16 eV at +1 and 10.55 eV at −1. Counted from the valence-band top, the runs put the level (+1/0) at 1.52 eV. In mid-gap the formation energy came out at 7.40 eV.", "Only the nearest neighbours are listed, so longer bonds may be left out. HSE06 often makes so wide a gap too narrow, by a few tenths of an eV or, in the widest, by over 2 eV, so levels may lie further from one edge or both than is given, and one just inside the true gap may be missed. The edges' error also passes into the formation energies of charged states, and of those with a shallow or localised carrier.", "The remaining notes are on the crystal's structure and ground state.", "Learned potentials relaxed some other structures of this formula and put them higher, and DFT didn't calculate them, so one may still be lower."]}, "run_times": {"this_property": ["Our DFT code, r²SCAN single point (14 atoms, 4×4×4 k-mesh): 6 s on 4 vCPUs (Intel Xeon Platinum 8488C).", "Our DFT code, HSE06 single point with band energies (14 atoms, 5×5×5 k-mesh, bands at 2 k-points): 89 s on 16 vCPUs (Intel Xeon).", "Our DFT code, r²SCAN single point with band energies (14 atoms, 5×5×5 k-mesh, bands at 4 k-points): 15 s on 4 vCPUs (Intel Xeon).", "Our DFT code, r²SCAN DFPT Γ-point phonons, permittivity and Born charges with their ground state (14 atoms, 128 k-points, further k-points of its own for the field's response): 41 s on 16 vCPUs (AMD EPYC).", "pydefect, finite-size charge corrections, 19 runs: 2 to 3 s each on 4 vCPUs (AMD EPYC), summing to 43 s.", "Its runs, timed or not, include those on the perfect crystal, and any on an element, but not those behind its hull of competing phases."]}}